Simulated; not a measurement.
{"formula": "CoNi2Zn", "space_group": "Cmmm", "property": "electric field gradients and quadrupole couplings", "method": {"name": "r²SCAN", "program": "our DFT code", "known_error": "In our tests on 74 crystals, none a known magnet or with a U, 83 quadrupole couplings lay typically 10% from the measured ones, but small ones can be far off, and in four salts with nearly degenerate d orbitals Fe's Mössbauer splittings were mostly 1.6 to 3 times too large."}, "notes": ["The gradients are for atoms at rest. Vzz is the tensor's principal value of largest size. A coupling is the size of eQVzz/h, for the isotope's tabulated quadrupole moment Q (Stone, IAEA, INDC(NDS)-0833, 2021).", "The gradient at Ni is less sure than the known error says. In our repeats of gradients over 0.3 × 10²¹ V/m² that passed our other checks, our DFT code's and VASP's sizes differed by over a quarter at 17 of 48 sites of Ni and 12 of 44 of Ir, against 4% of all others.", "The gradients are those of the magnetic state, whose order, uneven filling of the orbitals or slight distortion can give a site a gradient or an asymmetry that the structure's symmetry forbids. Where it makes a site's atoms differ, the largest is given. An NQR line leaves out the hyperfine field of that order, which would split it.", "The remaining notes are on the crystal's structure and ground state.", "r²SCAN puts the magnetic metals Cr, Fe and Co too low in energy beside many of their compounds, so one that has been made can seem unstable, most of all where that element is among its competing phases.", "r²SCAN can give a metal moments that are too large, or that the real one lacks, and can choose the wrong order."], "caution": "Some of these results are doubtful; see the notes after them.", "structure": {"cell": {"a": 5.175, "b": 6.822, "c": 2.535}, "sites": [["Co", "2a", 0, 0, 0], ["Ni", "4f", 0.25, 0.25, 0.5], ["Zn", "2b", 0.5, 0, 0]], "relaxed_in": "r²SCAN", "starting_structure": "a calculated one from the Alexandria database"}, "values": {"sites": {"Co": {"Vzz_1e21_V_per_m2": -5.19, "asymmetry": 0.24, "Vzz_axis": "along c (towards a neighbouring Co)", "isotope": "59Co", "quadrupole_coupling_size_MHz": 52.7, "highest_NQR_line_MHz": 11.2}, "Ni": {"Vzz_1e21_V_per_m2": 1.6, "asymmetry": 0.17, "isotope": "61Ni", "quadrupole_coupling_size_MHz": 6.26, "highest_NQR_line_MHz": 3.14}, "Zn": {"Vzz_1e21_V_per_m2": 1.9, "asymmetry": 0.49, "isotope": "67Zn", "quadrupole_coupling_size_MHz": 5.61, "highest_NQR_line_MHz": 1.61}}}, "ground_state": {"method": "r²SCAN", "program": "our DFT code", "energy_above_hull_meV_per_atom": 69, "magnetic_order": "ferromagnetic"}, "notes_on_the_results": {"notes": ["By Löwdin's projections, Co's d orbitals hold 7.70 electrons, and dxy + dx²−y² − (dxz + dyz)/2 − dz² is −0.17, with z along the axis of Vzz. These counts move charge from anions to cations, so they compare only between sites with like neighbours, and to about 0.03 electron. A positive imbalance makes Vzz more positive, but uneven p orbitals, which aren't counted, often outweigh it.", "At Ni and Zn, a coarser mesh of k-points may change the gradient by up to a quarter, or by 0.04 × 10²¹ V/m² where it is small."]}, "run_times": {"this_property": ["Our DFT code, r²SCAN single point with electric field gradients, 2 runs (4 atoms, spin-polarised): 78 s (8,704 k-points) and 5.1 min (22,264 k-points) on 16 vCPUs (Intel Xeon).", "Our DFT code, r²SCAN single point (4 atoms, 4,732 k-points, spin-polarised): 68 s on 16 vCPUs (Intel Xeon).", "Together these used 2.0 vCPU-hours."]}}